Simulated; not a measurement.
{"formula": "CrTeS", "space_group": "P3m1", "property": "one free layer's structure and bands, and the energy to peel it off the crystal", "method": {"name": "r²SCAN+rVV10", "program": "dft", "known_error": "Layers with moments or a Hubbard U are all but untested against measurement, and in our tests of r²SCAN+rVV10 on others its exfoliation energies lay within the wide scatter of measurements for three crystals and 35% under the one measurement for a fourth, and of gapless layers only graphene has been compared, whose work function it put 0.3 eV too low."}, "notes": ["The layer is polar, so its work functions are for its lower face and then its upper one, by the heights in its structure.", "The layer's values leave out spin–orbit coupling.", "The free layer keeps the order of spins that it has within the crystal, and no other was tried.", "r²SCAN can give a metal moments that the real one lacks, so the layer's may be false, and so may the bands that it has with them.", "The shortest contact between the crystal's layers is Te–S.", "The layer was relaxed with about 14 Å of vacuum between its images, keeping its symmetry, and wasn't tested for distortions or unstable vibrations. Its cell is converged to about 0.3% by its stress, with any steps made between relaxations in fixed cells.", "The space group and the ground state are the bulk crystal's, as are the sizes of the errors in the later notes, though their warnings about the method hold for the layer too.", "The remaining notes are on the crystal's structure and ground state.", "Without a U, r²SCAN+rVV10 can turn an insulating sulfide or selenide with moments into a metal, as r²SCAN did GaV₄S₈ in our tests, though most such metals had no gap in HSE06 either.", "r²SCAN+rVV10 can give a metal moments that are too large, or that the real one lacks, and can choose the wrong order.", "r²SCAN's large moments on Cr made several metals' volumes over 5% too large in our tests."], "structure": {"free_layer": {"layer_group_in_its_standard_setting": "p3m1", "cell": {"a": 3.449, "b": 3.449, "gamma": 120.0}, "columns": ["element", "x", "y", "height_Å", "moment_within_its_sphere_μB"], "atoms": [["Cr", 0.0, 0.0, -0.388, 2.62], ["Te", 0.6667, 0.3333, 1.57, -0.14], ["S", 0.3333, 0.6667, -1.57, -0.12]], "relaxed_in": "r²SCAN+rVV10"}, "bulk_crystal": {"cell": {"a": 3.476, "c": 6.317}, "sites": [["Cr", "1a", 0, 0, 0], ["Te", "1b", "1/3", "2/3", 0.304], ["S", "1c", "2/3", "1/3", 0.8152]], "relaxed_in": "r²SCAN+rVV10", "starting_structure": "a calculated one from the Alexandria database"}}, "values": {"exfoliation_energy_meV_per_Å2": 23.6, "exfoliation_energy_meV_per_atom": 82, "layer_band_gap_eV": 0.0, "layer_states_at_fermi_level_per_eV_per_atom": 0.33, "layer_work_function_eV": [6.12, 5.05], "layer_step_in_vacuum_level_eV": 1.07, "layer_magnetic_order": "ferromagnetic", "layer_net_moment_μB_per_formula_unit": 2.62, "layer_thickness_between_outermost_nuclei_Å": 3.14, "layer_strain_when_freed_percent": -0.8, "layer_spacing_in_the_crystal_Å": 6.32, "shortest_contact_between_layers_Å": 3.8}, "ground_state": {"method": "r²SCAN+rVV10", "program": "dft", "energy_above_hull_meV_per_atom": 114, "magnetic_order": "ferromagnetic"}, "run_times": {"this_property": ["r²SCAN+rVV10 single point, 4 runs (3 atoms, spin-polarised): from 12 s (256 k-points, cell with vacuum) to 61 s (2,816 k-points) on 4 vCPUs (AMD EPYC), summing to 1.9 min.", "r²SCAN+rVV10 single point, 3 runs (3 atoms, 2,816 k-points, spin-polarised): 10 to 30 s each on 16 vCPUs (AMD EPYC), summing to 62 s.", "r²SCAN+rVV10 relaxation in a fixed cell, 3 runs (3 atoms, 256 k-points, spin-polarised, cell with vacuum): from 8 s (3 steps) to 11 s (4 steps) on 16 vCPUs (AMD EPYC), summing to 29 s.", "r²SCAN+rVV10 single point with band energies (3 atoms, 256 k-points, bands at 168 k-points, spin-polarised, cell with vacuum): 12 s on 16 vCPUs (AMD EPYC).", "Together these used 35 vCPU-minutes."]}}